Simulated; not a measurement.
{"formula": "ZnS", "space_group": "P6_3mc", "property": "band gap under pressure", "method": {"name": "r²SCAN, from cells of slightly less and more volume with the shape and atoms relaxed, at 0 K", "program": "dft", "known_error": "In our tests of r²SCAN on nine mostly stiff crystals without moments, the gap's dE/d ln V was on average 1.0 eV from the measured one and its dE/dP 7 meV per GPa, though a soft crystal's error per GPa can be many times that."}, "notes": ["The remaining notes are on the crystal's structure and ground state.", "The gap in r²SCAN is typically 20 to 30% too narrow, by our tests."], "values": {"gap_slope_with_pressure_meV_per_GPa": 58.5, "gap_slope_with_log_volume_eV": -4.6, "least_direct_gap_slope_with_log_volume_eV": -4.6, "hydrostatic_bulk_modulus_GPa": 78.6}, "measured": ["Measured on ZnS (sphalerite, F-43m): bulk modulus 77.1 GPa (298 K, adiabatic).", "Measured on ZnS (β, F-43m): bulk modulus 76.6 GPa.", "Measured on ZnS (sphalerite, F-43m): bulk modulus 75.2 GPa (adiabatic).", "Measured on ZnS (zinc-blende, F-43m): pressure slope of the gap 63.5 meV/GPa (298 K, direct gap, linear coefficient of quadratic fit, optical absorption).", "Measured on ZnS (phase not stated): pressure slope of the gap 57 meV/GPa (direct gap).", "Measured on ZnS (phase not stated): pressure slope of the gap 64 meV/GPa (linear coefficient)."], "structure": {"cell": {"a": 3.811, "c": 62.244}, "sites": [["Zn", "2a", 0, 0, 0], ["Zn", "2a", 0, 0, 0.15], ["Zn", "2a", 0, 0, 0.2999], ["Zn", "2b", "1/3", "2/3", 0.05], ["Zn", "2b", "1/3", "2/3", 0.1999], ["Zn", "2b", "1/3", "2/3", 0.3499], ["Zn", "2b", "1/3", "2/3", 0.45], ["Zn", "2b", "1/3", "2/3", 0.6], ["Zn", "2b", "1/3", "2/3", 0.7499], ["Zn", "2b", "1/3", "2/3", 0.9], ["S", "2a", 0, 0, 0.0375], ["S", "2a", 0, 0, 0.1874], ["S", "2a", 0, 0, 0.3374], ["S", "2b", "1/3", "2/3", 0.0875], ["S", "2b", "1/3", "2/3", 0.2374], ["S", "2b", "1/3", "2/3", 0.3874], ["S", "2b", "1/3", "2/3", 0.4875], ["S", "2b", "1/3", "2/3", 0.6375], ["S", "2b", "1/3", "2/3", 0.7874], ["S", "2b", "1/3", "2/3", 0.9375]], "relaxed_in": "r²SCAN", "starting_structure": "a calculated one from the Materials Project"}, "ground_state": {"method": "r²SCAN", "program": "dft", "energy_above_hull_meV_per_atom": 0, "band_gap_eV": 2.71, "magnetic_order": "none"}, "notes_on_the_results": {"notes": ["With 2% less and more volume (steps of 0.02 in ln V), and the shape and atoms relaxed, the pressure changes by +1.64 and −1.50 GPa, which is a bulk modulus of 78.6 GPa. Each 1% of volume changes a by 0.34% and c by 0.32%.", "The r²SCAN gap changes by +92 meV when squeezed and by −91 meV when stretched, so dE/d ln V is −4.60 eV and dE/dP is 58.5 meV per GPa.", "The gap stays direct, so the least direct gap has nearly the same slope."]}, "run_times": {"this_property": ["r²SCAN relaxation in a fixed cell, 5 runs (40 atoms, 100 k-points): from 23 s (1 step) to 68 s (4 steps) on 16 vCPUs, summing to 3.8 min.", "r²SCAN single point with band energies, 3 runs (40 atoms, 36 k-points, bands at 19 k-points): 23 to 25 s each on 16 vCPUs (AMD EPYC), summing to 72 s.", "Together these used 80 vCPU-minutes."]}}